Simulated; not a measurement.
{"formula": "TiTaPt2", "space_group": "Cmmm", "property": "magnetic ground state among collinear orders", "method": {"name": "r²SCAN", "program": "dft", "known_error": "On metals with no moment on V to Ni or in an f shell in our tests, it told rightly whether a magnet has a net moment or is an antiferromagnet in 4 of 7, gave moments to 7 of 18 that have no magnetic order, and made weak magnets' moments several times too large. Its competing phases and elements may have used any of our builds. Put on one zero, their energies agreed within 0.13 meV per atom in nine of ten, but about one magnetic run in fifty ended in another state."}, "notes": ["The moments are spins alone, and a site's is that within a sphere whose radius is about 0.4 of its atom's shortest bond.", "The values with spin–orbit coupling rest on a further run, with no atom moved and the spins started along c. All the others leave it out.", "r²SCAN can give a metal moments that are too large, or that the real one lacks, and can choose the wrong order."], "caution": "Some of these results are doubtful; see the notes after them.", "structure": {"cell": {"a": 5.607, "b": 8.02, "c": 2.804}, "sites": [["Ti", "2a", 0, 0, 0], ["Ta", "2b", 0.5, 0, 0], ["Pt", "4f", 0.25, 0.25, 0.5]], "relaxed_in": "r²SCAN", "starting_structure": "a calculated one from the Alexandria database"}, "values": {"magnetic_order": "antiferromagnetic", "kind_of_order_is_decided_in_this_method": true, "net_moment_μB_per_formula_unit": 0.0, "site_moments_μB": {"Ti": [0.62, -0.62]}, "with_spin_orbit": {"sizes_of_spin_moments_μB": {"Ti": 0.61}}, "without_it_on_the_same_k_points": {"sizes_of_spin_moments_μB": {"Ti": 0.6}}, "list_of_orders": [{"order": "the ground state's order (spins opposed in none of the Ti–Ti pairs at 2.81 Å and half at 4.89 Å)", "energy_meV_per_magnetic_atom": -34}, {"order": "spins opposed in half of the Ti–Ti pairs at 2.81 Å and half at 4.89 Å", "energy_meV_per_magnetic_atom": -10.3}, {"order": "spins opposed in none of the Ti–Ti pairs at 2.81 Å and all at 4.89 Å (0.4 μB on Ti)", "energy_meV_per_magnetic_atom": -0.6}, {"order": "parallel spins (0.4 μB on Ti)", "energy_meV_per_magnetic_atom": 0}, {"order": "spins opposed in all of the Ti–Ti pairs at 2.81 Å and half at 4.89 Å (0.3 μB on Ti)", "energy_meV_per_magnetic_atom": 1.7}]}, "ground_state": {"method": "r²SCAN", "program": "dft", "energy_above_hull_meV_per_atom": 19}, "notes_on_the_results": {"notes": ["By their coarse meshes of k-points, the list's energies can be several meV off.", "Spins are parallel out to 2.80 Å, and opposed in half of the Ti–Ti pairs at 4.89 Å and in half at 5.61 Å. The spins form alternating (110) layers, 4.6 Å apart.", "This is the lowest state found from ten collinear starts. The list's distances and energies, per Ti, are from rougher runs with fewer k-points, on the structure relaxed from parallel spins. With the two compared states relaxed and with the full k-points, this state lies 34 meV per Ti below parallel spins. The list leaves out further states, from +1.2 up."]}}